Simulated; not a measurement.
{"formula": "Ba6Pt2PI3", "space_group": "C2/m", "property": "electric field gradients and quadrupole couplings", "method": {"name": "r²SCAN+rVV10", "program": "dft", "known_error": "In our tests on 74 crystals, none a known magnet or with a U, 83 quadrupole couplings lay typically 10% from the measured ones, but small ones can be far off, and in four salts with nearly degenerate d orbitals Fe's Mössbauer splittings were mostly 1.6 to 3 times too large."}, "notes": ["The gradients are for atoms at rest. Vzz is the tensor's principal value of largest size. A coupling is the size of eQVzz/h, for the isotope's tabulated quadrupole moment Q (Stone, IAEA, INDC(NDS)-0833, 2021). A site's number counts its element's sites in the structure's order.", "Spin–orbit coupling is left out, which can move the gradients at and beside Pt and I. In our tests it moved some heavy elements' by next to nothing, and Bi's in Bi₂Se₃ by over half.", "The gradients are those of the magnetic state, whose order, uneven filling of the orbitals or slight distortion can give a site a gradient or an asymmetry that the structure's symmetry forbids. Where it makes a site's atoms differ, the largest is given. An NQR line leaves out the hyperfine field of that order, which would split it."], "caution": "Some of these results are doubtful; see the notes after them.", "values": {"sites": {"Ba1": {"Vzz_1e21_V_per_m2": -5.99, "asymmetry": 0.27, "isotope": "137Ba", "quadrupole_coupling_size_MHz": 34.2, "highest_NQR_line_MHz": 17.3}, "Ba2": {"Vzz_1e21_V_per_m2": -5.95, "asymmetry": 0.26, "isotope": "137Ba", "quadrupole_coupling_size_MHz": 34.0, "highest_NQR_line_MHz": 17.2}, "Pt": {"Vzz_1e21_V_per_m2": null}, "P": {"Vzz_1e21_V_per_m2": 0.88, "asymmetry": 0.03}, "I1": {"Vzz_1e21_V_per_m2": 3.79, "asymmetry": 0.53, "Vzz_axis": "at 56° to its shortest bond (to Ba)", "isotope": "127I", "quadrupole_coupling_size_MHz": 63.1, "highest_NQR_line_MHz": 18.0}, "I2": {"Vzz_1e21_V_per_m2": 3.81, "asymmetry": 0.24, "Vzz_axis": "at 49° to its shortest bond (to Ba)", "isotope": "127I", "quadrupole_coupling_size_MHz": 63.4, "highest_NQR_line_MHz": 18.8}}}, "structure": {"cell": {"a": 7.996, "b": 13.859, "c": 8.796, "beta": 107.76}, "sites": [["Ba", "4i", 0.268, 0, 0.7989], ["Ba", "8j", 0.2344, 0.1676, 0.2016], ["Pt", "4g", 0, 0.333, 0], ["P", "2a", 0, 0, 0], ["I", "2d", 0, 0.5, 0.5], ["I", "4h", 0, 0.1647, 0.5]], "relaxed_in": "r²SCAN+rVV10", "starting_structure": "a calculated one from the Alexandria database"}, "ground_state": {"method": "r²SCAN+rVV10", "program": "dft", "energy_above_hull_meV_per_atom": 33, "magnetic_order": "ferromagnetic", "kind_of_order_is_decided_in_this_method": false}, "notes_on_the_results": {"notes": ["In 10²¹ V/m², Vzz comes out as −16.0 (asymmetry 0.01) at Pt. That isn't given as a value, since it's what is left of large parts that cancel, on which our codes have disagreed.", "By Löwdin's projections, I1's p orbital along the axis of Vzz holds 1.74 electrons, and the two across it 1.79 each on average; I2's p orbital along the axis of Vzz holds 1.74 electrons, and the two across it 1.79 each on average. These counts move charge from anions to cations, so they compare only between sites with like neighbours, and to about 0.03 electron. In our tests an imbalance of under 0.2 electron followed the gradient poorly.", "At Ba1, Ba2 and P, a coarser mesh of k-points may change the gradient by up to a quarter, or by 0.04 × 10²¹ V/m² where it is small.", "The remaining notes are on the crystal's structure and ground state.", "DFT often gives a metal weak moments that the real one lacks, so this one's may not be real.", "The moments vanish in a run with spin–orbit coupling, so the magnetic order that is given may exist only without it."]}, "run_times": {"this_property": ["r²SCAN+rVV10 single point with electric field gradients, 2 runs (12 atoms, spin-polarised): 50 s (200 k-points) and 3.5 min (448 k-points) on 16 vCPUs.", "r²SCAN+rVV10 single point (12 atoms, 200 k-points, spin-polarised): 3.4 min on 16 vCPUs (Intel Xeon).", "Together these used 2.1 vCPU-hours."]}}